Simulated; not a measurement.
{"material": "amorphous SiO₂/largely crystalline HfO₂ with an oxide layer of 75% Zr and 25% Gd", "family": "dipole layers between amorphous silica and largely crystalline hafnia", "design": {"dopant": "Gd", "codopant": "Zr", "share": 75}, "added_cations_1e14_per_cm2": {"Gd": 1.81, "Zr": 5.44}, "method": "Learned potentials made this structure. NEP89 quenched the two films, and PET-MAD relaxed them, and then, with every mass set to 25 u, melted the middle of the stack at 5000 K, held it at 3200 K for 4.5 ps, cooled it to 1400 K in 9 ps and then to 100 K, and relaxed it. r²SCAN in VASP at 420 eV (PAW, Γ point, dipole correction) then relaxed it for up to 12 steps, towards 0.12 eV/Å. Atoms tagged 0 stayed where the potentials put them, and those tagged 2 moved as one body. A threshold shift is the vacuum step of a blank, which is the same stack with a layer of HfO₂, less this stack's. The learned potential is poor for open 4f shells, so it melted Y in place of Gd, and only the DFT relaxation tells the two apart. There Gd is trivalent, with its 4f electrons held in the core, so their levels are left out of the gap. Our DFT code has no PAW file of Eu, Gd or Yb with 4f in the core, so VASP calculated these cells. The undoped ones are our DFT code's.", "check_against_measurements": "This method missed its check: for six elements, differences between mean shifts were 0.32 V off, where 0.25 was allowed and predicting no change gives 0.44. That supports a large change's direction, and not its size. The other quantities are unchecked. Measured with Gd alone, in other stacks: about −0.35 V from a cap of unknown dose, though +0.11 V without the gate's silicon overlayer (Caraveo-Frescas et al., Applied Physics Letters, 2012). No measured shift was compared for Zr.", "limits": "There is no silicon channel, gate metal or fixed charge, and the layer was put at the interface by hand. The potentials have no explicit long-range electrostatics. PET-MAD's energies favour large dipoles more than r²SCAN's do, so it probably exaggerates differences between layers. The slab's free faces can set its gap. The melt's height is fixed by an assumed volume for each oxide, which the added thickness mostly repeats.", "note": "This is one small glass. Its step scatters from glass to glass by 0.6 to 1.2 V, depending on the layer, so only the mean of many is a prediction. A state's shares are of its weight inside VASP's PAW spheres, and another division would give other shares.", "zero_of_the_shifts": "The blank only adds HfO₂ to HfO₂, which should shift nothing, yet its vacuum step lies 0.26 ± 0.05 V from that of the stack with no layer, for an unknown cause. So the zero of these shifts is unsure by about that much, and those from the blank were mostly more negative than the measured ones. This layer's mean shift is negative from the blank and positive from the stack with no layer, so the calculation doesn't show which way it moves a threshold.", "threshold_shift_of_all_cells_V": {"mean": -0.094, "standard_error": 0.072, "cells": 128, "mean_from_the_stack_with_no_layer": 0.171}, "r2SCAN": {"vacuum_step_hafnia_less_silica_eV": -1.141, "slab_gap_eV": 4.29, "highest_filled_state_shares": {"O": 0.94, "Si": 0.0, "Hf": 0.06, "Zr": 0.0, "Gd": 0.0}, "lowest_empty_state_shares": {"O": 0.16, "Si": 0.0, "Hf": 0.51, "Zr": 0.32, "Gd": 0.01}, "threshold_shift_V": -0.681, "largest_force_left_eV_per_angstrom": 0.195, "dopants": {"Gd": {"effective_coordination_number": 6.07, "oxygen_bond_angstrom": 2.324, "share_of_its_oxygens_on_Si": 0.08, "share_of_its_oxygens_on_Hf": 0.85}, "Zr": {"effective_coordination_number": 5.14, "oxygen_bond_angstrom": 2.067, "share_of_its_oxygens_on_Si": 0.46, "share_of_its_oxygens_on_Hf": 0.54}}, "Si_O_Si_bridges": 41, "oxygens_on_one_Si": 14, "O_O_bonds": 0}, "structure_from_the_learned_potentials": {"cell_angstrom": [10.5, 10.5, 29.0], "elements": "O O Si O O O O O O Si Si Si Si O O Si O Si O O O Si Si O O Si O O Si O O O O Si O Si Si O O Si O O O O O O O O Si O O O Si O O O O Si Si Si Si O Si Si O O O O O Si O O Hf O O Hf O Hf Hf O O O Hf Hf O O Hf O Hf O Hf O O O Hf O Hf O O O O O Hf O O O O O O O O O O O O O O O O Hf O O Hf Hf O O O Hf O O Hf Hf O O O Hf O O Hf Hf O Hf Hf Hf O Zr Zr O O O O O O O Gd Gd O O Zr O Zr O O Zr Zr O O", "tags": "11001001010010001110111011101010100111100110100101100101011000010011101021212121212121112222221211111221222211121111211111121122221122221221212211111111111111111111111", "positions_angstrom": [[2.621, 1.978, 12.507], [4.274, 8.589, 9.82], [0.344, 5.976, 6.145], [9.718, 9.804, 5.334], [6.864, 2.334, 10.083], [4.152, 6.838, 7.832], [7.251, 0.693, 5.218], [9.848, 6.154, 11.266], [0.529, 8.757, 7.452], [8.22, 1.794, 10.897], [0.458, 9.596, 8.824], [3.5, 6.407, 6.405], [6.137, 10.48, 15.293], [6.832, 5.11, 6.695], [0.654, 3.058, 7.877], [5.507, 4.121, 6.564], [9.483, 2.101, 9.907], [8.254, 9.394, 10.452], [8.081, 5.697, 9.137], [6.113, 8.684, 7.838], [1.212, 5.762, 13.208], [5.488, 3.206, 9.66], [8.324, 6.274, 10.649], [4.323, 5.068, 5.948], [8.417, 0.176, 11.477], [2.875, 2.865, 11.167], [3.386, 9.78, 11.972], [5.189, 3.599, 8.072], [0.452, 2.099, 9.182], [5.562, 2.706, 5.692], [4.095, 8.073, 13.897], [8.28, 10.356, 7.421], [8.379, 2.531, 12.318], [6.818, 10.139, 8.104], [4.544, 0.043, 5.302], [3.784, 9.621, 13.54], [6.028, 4.948, 11.952], [7.016, 10.1, 9.672], [7.865, 7.854, 10.812], [5.759, 1.071, 5.855], [3.595, 9.379, 7.452], [7.639, 8.154, 13.809], [9.572, 5.597, 14.095], [9.48, 6.137, 7.075], [2.647, 7.341, 11.49], [8.721, 3.647, 7.425], [3.735, 7.748, 5.443], [1.69, 9.235, 9.861], [0.486, 8.895, 5.818], [3.864, 5.545, 14.869], [7.585, 5.354, 11.759], [1.92, 6.02, 6.623], [4.563, 8.34, 8.256], [10.326, 8.814, 15.729], [1.916, 9.595, 5.373], [2.984, 4.413, 11.666], [0.292, 7.362, 5.249], [2.954, 8.751, 10.766], [0.503, 4.777, 14.385], [8.717, 0.44, 5.95], [3.476, 9.358, 5.824], [0.119, 4.393, 5.666], [10.071, 3.192, 6.661], [10.257, 6.517, 12.79], [9.642, 1.796, 5.948], [0.574, 0.648, 8.448], [4.188, 2.442, 10.278], [1.573, 2.542, 10.233], [0.296, 3.22, 13.977], [8.234, 5.179, 7.562], [9.606, 9.231, 9.607], [5.866, 0.78, 7.451], [6.533, 5.907, 22.255], [2.473, 10.105, 14.44], [4.784, 7.021, 21.964], [9.271, 9.307, 14.204], [6.532, 4.534, 23.727], [4.83, 4.286, 19.073], [1.286, 3.244, 23.355], [8.41, 7.928, 18.087], [3.035, 4.535, 23.726], [0.511, 10.098, 17.951], [8.284, 8.494, 23.351], [3.073, 1.896, 17.288], [1.287, 9.749, 21.769], [6.682, 3.122, 19.786], [8.232, 4.319, 19.73], [1.581, 2.547, 18.517], [3.033, 5.907, 22.253], [3.033, 9.784, 23.727], [10.034, 0.661, 22.251], [10.034, 4.537, 23.728], [3.034, 2.094, 23.782], [6.534, 7.344, 23.78], [1.347, 9.698, 19.755], [1.285, 4.498, 21.772], [10.084, 6.86, 18.543], [6.576, 5.726, 19.794], [10.248, 0.613, 13.933], [3.103, 4.745, 19.944], [6.038, 8.951, 15.845], [8.282, 4.499, 21.773], [8.284, 3.243, 23.355], [8.583, 5.433, 18.003], [10.034, 2.096, 23.779], [3.033, 7.343, 23.778], [4.784, 1.772, 21.965], [10.034, 7.347, 23.779], [9.356, 2.807, 16.309], [2.93, 8.43, 19.668], [1.241, 5.663, 18.211], [8.282, 9.748, 21.767], [9.771, 3.159, 19.202], [10.148, 0.518, 20.115], [6.543, 3.676, 17.337], [6.385, 0.385, 19.922], [8.283, 7.023, 21.964], [5.931, 8.526, 18.909], [3.7, 3.919, 17.225], [6.489, 1.678, 18.347], [4.543, 2.195, 18.728], [5.773, 1.124, 16.404], [2.899, 5.79, 16.71], [6.534, 0.658, 22.255], [10.361, 8.257, 19.838], [4.699, 6.06, 17.899], [10.033, 9.787, 23.721], [1.285, 8.494, 23.351], [4.784, 9.745, 21.77], [1.285, 1.775, 21.964], [10.243, 1.602, 17.878], [1.197, 4.221, 19.614], [4.785, 4.496, 21.77], [6.535, 2.094, 23.781], [6.534, 9.785, 23.726], [4.784, 8.491, 23.354], [3.319, 2.249, 15.244], [8.284, 1.775, 21.964], [3.034, 0.658, 22.256], [6.578, 6.914, 18.071], [1.284, 7.024, 21.963], [4.379, 9.702, 19.488], [10.033, 5.909, 22.256], [4.785, 3.243, 23.353], [5.4, 6.364, 12.55], [1.696, 1.595, 14.191], [8.022, 4.404, 16.266], [5.077, 0.032, 14.012], [1.227, 1.259, 16.29], [2.923, 0.491, 20.213], [8.337, 0.851, 18.022], [10.276, 8.089, 12.981], [10.014, 5.587, 20.149], [7.686, 0.334, 14.722], [5.052, 3.562, 15.083], [8.384, 9.664, 19.487], [3.334, 10.366, 17.64], [1.257, 4.962, 15.744], [8.809, 2.107, 14.195], [7.305, 3.371, 14.738], [6.037, 7.394, 14.497], [2.355, 7.706, 16.676], [5.457, 3.88, 12.989], [3.357, 6.027, 12.763], [1.661, 9.484, 16.353], [6.78, 6.153, 15.967], [5.575, 4.64, 10.42]]}, "structure_after_r2SCAN": {"cell_angstrom": [10.5, 10.5, 29.0], "elements": "O O Si O O O O O O Si Si Si Si O O Si O Si O O O Si Si O O Si O O Si O O O O Si O Si Si O O Si O O O O O O O O Si O O O Si O O O O Si Si Si Si O Si Si O O O O O Si O O Hf O O Hf O Hf Hf O O O Hf Hf O O Hf O Hf O Hf O O O Hf O Hf O O O O O Hf O O O O O O O O O O O O O O O O Hf O O Hf Hf O O O Hf O O Hf Hf O O O Hf O O Hf Hf O Hf Hf Hf O Zr Zr O O O O O O O Gd Gd O O Zr O Zr O O Zr Zr O O", "tags": "11001001010010001110111011101010100111100110100101100101011000010011101021212121212121112222221211111221222211121111211111121122221122221221212211111111111111111111111", "positions_angstrom": [[2.632, 2.246, 12.487], [4.29, 8.61, 9.816], [0.344, 5.976, 6.145], [9.718, 9.804, 5.334], [6.763, 2.352, 10.044], [4.152, 6.838, 7.832], [7.251, 0.693, 5.218], [9.758, 6.257, 11.196], [0.529, 8.757, 7.452], [8.132, 1.827, 10.826], [0.458, 9.596, 8.824], [3.5, 6.407, 6.405], [5.961, 10.827, 15.142], [6.832, 5.11, 6.695], [0.654, 3.058, 7.877], [5.507, 4.121, 6.564], [9.382, 2.068, 9.81], [8.242, 9.437, 10.452], [8.039, 5.686, 9.122], [6.113, 8.684, 7.838], [1.066, 6.039, 13.125], [5.433, 3.264, 9.65], [8.239, 6.336, 10.598], [4.323, 5.068, 5.948], [8.385, 0.213, 11.51], [2.765, 3.004, 11.069], [3.311, 10.04, 11.801], [5.189, 3.599, 8.072], [0.383, 2.084, 9.157], [5.562, 2.706, 5.692], [3.938, 8.466, 13.807], [8.28, 10.356, 7.421], [8.252, 2.683, 12.169], [6.818, 10.139, 8.104], [4.544, 0.043, 5.302], [3.613, 9.992, 13.394], [5.855, 5.256, 11.834], [7.032, 10.186, 9.668], [7.771, 7.905, 10.696], [5.759, 1.071, 5.855], [3.595, 9.379, 7.452], [7.442, 8.607, 13.489], [9.398, 5.943, 14.004], [9.48, 6.137, 7.075], [2.554, 7.522, 11.49], [8.721, 3.647, 7.425], [3.735, 7.748, 5.443], [1.71, 9.267, 9.783], [0.486, 8.895, 5.818], [3.505, 5.87, 14.679], [7.449, 5.517, 11.765], [1.92, 6.02, 6.623], [4.563, 8.34, 8.256], [10.05, 9.122, 15.465], [1.916, 9.595, 5.373], [2.712, 4.598, 11.361], [0.292, 7.362, 5.249], [2.954, 8.867, 10.72], [0.3, 5.052, 14.251], [8.717, 0.44, 5.95], [3.476, 9.358, 5.824], [0.119, 4.393, 5.666], [10.071, 3.192, 6.661], [10.145, 6.8, 12.668], [9.642, 1.796, 5.948], [0.574, 0.648, 8.448], [4.095, 2.563, 10.238], [1.454, 2.496, 10.253], [0.074, 3.546, 13.721], [8.234, 5.179, 7.562], [9.614, 9.268, 9.643], [5.866, 0.78, 7.451], [6.08, 6.474, 21.865], [2.267, 10.491, 14.225], [4.331, 7.588, 21.574], [9.085, 9.686, 13.894], [6.079, 5.101, 23.337], [4.43, 4.841, 18.86], [0.833, 3.81, 22.965], [7.979, 8.438, 17.701], [2.582, 5.102, 23.336], [0.152, 10.551, 17.627], [7.831, 9.061, 22.96], [2.663, 2.398, 17.138], [0.834, 10.316, 21.378], [6.264, 3.706, 19.5], [7.81, 4.905, 19.342], [1.16, 3.116, 18.281], [2.58, 6.474, 21.862], [2.58, 10.351, 23.337], [9.581, 1.228, 21.861], [9.581, 5.104, 23.337], [2.581, 2.66, 23.391], [6.081, 7.91, 23.39], [0.935, 10.136, 19.418], [0.832, 5.065, 21.381], [9.649, 7.421, 18.145], [6.183, 6.306, 19.402], [10.076, 0.961, 13.784], [2.65, 5.359, 19.602], [5.896, 9.285, 15.687], [7.829, 5.066, 21.382], [7.831, 3.81, 22.964], [8.229, 5.966, 17.605], [9.581, 2.662, 23.389], [2.58, 7.91, 23.387], [4.331, 2.339, 21.574], [9.581, 7.913, 23.388], [9.089, 3.309, 16.042], [2.542, 8.942, 19.316], [0.819, 6.262, 17.867], [7.829, 10.315, 21.377], [9.34, 3.717, 18.889], [9.761, 1.076, 19.715], [6.304, 4.134, 17.0], [5.975, 0.93, 19.611], [7.83, 7.59, 21.573], [5.536, 9.06, 18.594], [3.361, 4.403, 17.047], [6.141, 2.25, 18.071], [4.206, 2.705, 18.461], [5.565, 1.52, 16.182], [2.56, 6.249, 16.477], [6.081, 1.225, 21.864], [9.904, 8.774, 19.492], [4.331, 6.552, 17.588], [9.58, 10.354, 23.33], [0.832, 9.061, 22.961], [4.331, 10.312, 21.38], [0.832, 2.342, 21.574], [9.884, 2.082, 17.696], [0.741, 4.82, 19.267], [4.332, 5.063, 21.379], [6.082, 2.66, 23.39], [6.082, 10.352, 23.336], [4.332, 9.058, 22.963], [3.06, 2.637, 15.15], [7.831, 2.341, 21.573], [2.581, 1.225, 21.865], [6.151, 7.497, 17.647], [0.831, 7.59, 21.572], [3.977, 10.242, 19.146], [9.58, 6.476, 21.865], [4.332, 3.809, 22.963], [5.243, 6.736, 12.275], [1.478, 1.974, 14.042], [7.788, 4.906, 15.88], [4.919, 0.384, 13.852], [0.899, 1.731, 16.086], [2.47, 1.01, 19.82], [7.964, 1.397, 17.714], [10.096, 8.378, 12.748], [9.559, 6.161, 19.77], [7.512, 0.672, 14.575], [4.802, 3.962, 15.055], [7.914, 10.161, 19.121], [3.024, 10.859, 17.326], [1.028, 5.151, 15.624], [8.594, 2.433, 14.09], [7.067, 3.765, 14.421], [5.836, 7.809, 14.144], [2.124, 8.168, 16.31], [4.983, 4.385, 12.875], [3.225, 6.058, 12.604], [1.359, 9.919, 16.07], [6.419, 6.535, 15.602], [5.535, 4.739, 10.335]]}, "run_times": ["melt and quench of 2 cells with the learned potential PET-MAD, 64 runs (167 atoms): 2,199 to 8,080 s each on 4 vCPUs (AMD EPYC, Intel Xeon).", "r²SCAN relaxation in VASP, 128 runs (167 atoms): 835 to 5,429 s each on 16 vCPUs (AMD EPYC, Intel Xeon).", "HSE06 single point in VASP, 4 runs (167 atoms): 1,705 to 3,071 s each on 16 vCPUs (AMD EPYC, Intel Xeon)."]}